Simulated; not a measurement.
{"formula": "Ba3WO6", "space_group": "Fm-3m", "property": "electronic permittivity and Born charges", "method": {"name": "HSE06 perturbation theory, with the ions held, on the structure from r²SCAN", "program": "dft", "known_error": "In our tests of HSE06 on 19 crystals without moments, the electronic permittivity was typically 2% from the measured one, and at worst 35% too low."}, "notes": ["The indices and the reflectance, at normal incidence, hold well below the gap and above the vibrations, and the polarisability is by Clausius and Mossotti's relation.", "Tensors have x along a and y in the plane of a and b, and a Born tensor is that of the atom at its site's listed position, with a row for each direction of the field. An element's sites are numbered in the structure's order.", "The values leave out spin–orbit coupling.", "The remaining notes are on the crystal's structure and ground state.", "A real form can lie above another if it is made at high pressure or temperature. DFT can also misrank two forms, as r²SCAN puts rutile above anatase, and hcp Co above bcc.", "In a wide-gap oxide of Ti, V, Nb, Ta, Mo or W, the gap in r²SCAN is typically 0 to 15% below the measured edge of absorption, by our tests."], "caution": "Some of these results are doubtful; see the notes after them.", "values": {"electronic_permittivity": 3.97, "refractive_index": 1.99, "principal_refractive_indices": [1.992, 1.992, 1.992], "birefringence": 0.0, "reflectance_below_the_gap": 0.11, "electronic_polarisability_Å3_per_formula_unit": 20.6, "electronic_permittivity_tensor": [[3.97, 0, 0], [0, 3.97, 0], [0, 0, 3.97]], "born_charges_e": [{"site": "Ba1", "mean": 3.32}, {"site": "Ba2", "mean": 2.77}, {"site": "W", "mean": 7.54}, {"site": "O", "mean": -2.73, "tensor": [[-4.73, 0, 0], [0, -1.73, 0], [0, 0, -1.73]]}]}, "structure": {"cell": {"a": 8.853}, "sites": [["Ba", "4a", 0, 0, 0], ["Ba", "8c", 0.25, 0.25, 0.25], ["W", "4b", 0.5, 0.5, 0.5], ["O", "24e", 0.2831, 0, 0]], "relaxed_in": "r²SCAN", "starting_structure": "a calculated one from the Materials Project"}, "ground_state": {"method": "r²SCAN", "program": "dft", "energy_above_hull_meV_per_atom": 106, "magnetic_order": "none"}, "notes_on_the_results": {"notes": ["The structure's stability wasn't tested in HSE06. In r²SCAN a vibration at Γ is imaginary, at 173i cm⁻¹.", "The remaining notes are on the crystal's structure and ground state.", "The crystal lies 106 meV per atom above another structure of this formula, one built by analogy with a form of Sr₃WO₆, in space group P1."]}, "run_times": {"this_property": ["HSE06 single point (10 atoms, 16 k-points): 7 s on 16 vCPUs (AMD EPYC).", "HSE06 DFPT permittivity and Born charges with their ground state (10 atoms, 16 k-points, 32-point k-mesh for the field's response in a reduced basis, 2×2×2 k-mesh for the exact exchange in that response): 3.6 min on 16 vCPUs (AMD EPYC).", "Together these used 59 vCPU-minutes."]}}